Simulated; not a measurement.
{"formula": "CaAu2SnS4", "space_group": "I222", "property": "electric field gradients and quadrupole couplings", "method": {"name": "r²SCAN+rVV10", "program": "dft", "known_error": "These runs use's own PAW data, which differ from the ground state's."}, "notes": ["The gradients are for atoms at rest. Vzz is the tensor's principal value of largest size. A coupling is the size of eQVzz/h, for the isotope's tabulated quadrupole moment Q (Stone, IAEA, INDC(NDS)-0833, 2021).", "Spin–orbit coupling is left out, which can move the gradients at and beside Au and Sn. In our tests it moved some heavy elements' by next to nothing, and Bi's in Bi₂Se₃ by over half.", "The remaining notes are on the crystal's structure and ground state.", "The gap in r²SCAN+rVV10 is typically 20 to 30% too narrow, by our tests."], "caution": "Some of these results are doubtful; see the notes after them.", "structure": {"cell": {"a": 6.436, "b": 7.096, "c": 8.528}, "sites": [["Ca", "2a", 0, 0, 0], ["Au", "4h", 0.5, 0.2819, 0], ["Sn", "2d", 0, 0.5, 0], ["S", "8k", 0.2091, 0.2891, 0.8404]], "relaxed_in": "r²SCAN+rVV10", "starting_structure": "a calculated one from the Alexandria database"}, "values": {"sites": {"Ca": {"Vzz_1e21_V_per_m2": -2.97, "asymmetry": 0.1, "isotope": "43Ca", "quadrupole_coupling_size_MHz": 2.93, "highest_NQR_line_MHz": 0.628}, "Au": {"Vzz_1e21_V_per_m2": -49.7, "asymmetry": 0.04, "Vzz_axis": "towards a neighbouring S", "isotope": "197Au", "quadrupole_coupling_size_MHz": 657, "highest_NQR_line_MHz": 329}, "Sn": {"Vzz_1e21_V_per_m2": -4.39, "asymmetry": 0.57}, "S": {"Vzz_1e21_V_per_m2": -12.0, "asymmetry": 0.81, "isotope": "33S", "quadrupole_coupling_size_MHz": 20.2, "highest_NQR_line_MHz": 11.1}}}, "ground_state": {"method": "r²SCAN+rVV10", "program": "dft", "energy_above_hull_meV_per_atom": 90, "magnetic_order": "none"}, "notes_on_the_results": {"notes": ["Among the atoms of Au, Vzz lies along 2 different directions.", "By Löwdin's projections in the DFT code, Au's d orbitals hold 9.68 electrons, and dxy + dx²−y² − (dxz + dyz)/2 − dz² is +0.23, with z along the axis of Vzz. These counts move charge from anions to cations, so they compare only between sites with like neighbours, and to about 0.03 electron. A positive imbalance makes Vzz more positive, but uneven p orbitals, which aren't counted, often outweigh it.", "The gradient at Au is less sure than the known error says. Those of linear gold(I) were 11 to 38% too small, and those of square-planar gold(III) up to 1.9 mm/s off, most of all where the measured one is near zero.", "Where the asymmetry is near 1, Vzz's sign and axis say little."]}, "run_times": {"this_property": ["r²SCAN+rVV10 single point with electric field gradients (8 atoms, 192 k-points): 34 s on 4 vCPUs (Intel Xeon).", "r²SCAN+rVV10 single point (8 atoms, 192 k-points): 18 s on 4 vCPUs (AMD EPYC).", "Together these used 3.5 vCPU-minutes."]}}